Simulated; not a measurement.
{"property": "hyperfine couplings of a paramagnetic defect, as ESR and ENDOR would see them", "host": "monoclinic ZrO₂", "formula": "ZrO2", "defect": "Al on a site of Zr next to La on a site of Zr", "symbol": "Al_Zr–La_Zr", "charge": -1, "spin_S": "1/2", "method": "Every coupling is calculated by DFT, and not measured, in the plane-wave PAW program VASP 6.6.1 (a patched build), with the tensors as in Szász, Hornos, Marsman and Gali (Phys. Rev. B 88, 075202). Each is under its method's name: the screened hybrid HSE06; DD-PBE0, an unscreened hybrid with a share of 1/ε∞ = 0.206 of exact exchange (with ε∞ from r²SCAN in our DFT code); the meta-GGA r²SCAN; or the GGA PBEsol. With less exact exchange a trapped carrier tends to spread further. The cell has 144 sites, on r²SCAN's lattice from our DFT code, with the Γ point alone, a cutoff of 400 eV and the PAW files Al_GW, La_GW, O and Zr_sv_GW. The starting structure and the spin came from an earlier search over sites, shapes and spins, in r²SCAN and HSE06 in our DFT code. HSE06 relaxed it at that spin, aiming at forces under 0.05 eV/Å. Each method was then made self-consistent at that one structure and spin, from HSE06's orbitals. The contact term includes VASP's perturbative term for the core's polarisation at O, which VASP finds with a GGA's potential in every method. It leaves out the frozen core's polarisation at Al, La and Zr. No quadrupole coupling is given for La, as the field gradient there depends too much on the PAW file or on spin–orbit coupling. The calculation is scalar-relativistic, with no spin–orbit coupling, and so has no g shift and no orbital term. It has no vibrations either. Nuclear spins, moments and abundances are from EasySpin's table, after Stone (IAEA INDC(NDS)-0658 and 0650).", "lab_check": "For nuclei other than transition-metal guests' own, the method passed its check against 73 measured couplings of 45 centres: HSE06's median error in a coupling's size was 7%, with 65 within 30%. DD-PBE0's was 7%, r²SCAN's 10% and PBEsol's 19%. HSE06's median error in 16 measured quadrupole couplings' sizes was 8%, and 58 of 71 centres had the point group of their source's model. Signs weren't checked, and many of the measured values were read from abstracts or from others' tables. Another 8 measured centres have no finished calculation.", "known_error": "In tests in HSE06 on a few centres, the largest coupling of the atom with the most spin changed by up to 7% in a cell twice as large (5 centres, in SiC, AlN, Si₃N₄ and HfO₂), by up to 3% with a higher cutoff and finer grids (9 centres), and by under 1% when relaxed further (10). In the first two of those tests, weaker couplings changed by up to 11% and 6%. All of those were at the Γ point. For five more centres in smaller cells of InGaZnO₄, In₂O₃ and ZnO, three of them at a mean-value point, the higher cutoff and finer grids changed none by over 4%. In narrower gaps the spin reaches further, and the errors are larger: for Se⁺ in Si, in PBEsol, 512 sites on a mesh changed the nearest Si's coupling by about 20%, and a weaker one by over a factor of two. Each PAW file was tested on a few small radicals or free ions, against all-electron X2C in PySCF in the same functional, with the coupling's operator by our own code. Each isotope below has VASP's error in a for the worst test with s-like spin, and for the worst with pure p or d spin, whose a comes from polarisation alone, where there was such a test. Those errors are percentages of the all-electron HSE06 value, and a positive one lies on the side away from zero. With p or d spin, much of r²SCAN's and PBEsol's difference from HSE06 in a is this error in the core's treatment, so b and the atoms' spins compare the functionals more fairly. The field gradients weren't tested in that way. Quadrupole couplings of B, Zn, Ga, Ge and In may be somewhat off. Searching 61 defects again, with three times the random moves, found a lower state at 7 of their 183 stable charges (4%).", "definitions": "Couplings are for H = S·A·I, with the state's whole spin S, and include the sign of the isotope's magnetic moment. The isotropic part a is the contact term. The axial part b is half of the dipolar principal value of largest size, so an axial tensor has a + 2b along its axis and a − b across it. At g = 2, 28.0 MHz splits a line by 1 mT. Vzz is the electric field gradient's principal value of largest size, and η is |Vxx − Vyy|/|Vzz|. In the methods other than HSE06, b and Vzz are from the principal values whose axes lie nearest to HSE06's. An atom's spin is the net spin, in electrons, of all the space that is nearer to it than to any other atom, so a vacancy's is shared among its neighbours. The parts by angular momentum are those within its PAW sphere, which misses much of a diffuse orbital and can take in some of a neighbour's. Places are in Å from the defect's middle. They and the axes are in the Cartesian frame of the primitive cell below. A small v is a vacancy.", "notes": ["In the search this charge was never the lowest, at any Fermi level in the gap, so it would be seen only out of equilibrium, as after light or irradiation.", "The quadrupole coupling of Al may be somewhat too small, through its PAW file.", "A small a of Zr is rough, and wasn't used in finding the point group. The couplings were calculated with VASP's fine grid doubled. "], "structure_in_HSE06": {"in_words": "One Al lies 0.34 Å from a 7-fold site of Zr, with 6 O at 1.86 to 2.16 Å. One La lies 0.33 Å from a 7-fold site of Zr, with 7 O at 2.24 to 2.52 Å. Those two atoms are 3.78 Å apart.", "atoms_as_element_x_y_z_spin": ["Al 1.31 1.33 -0.29 0.00", "La -1.31 -1.33 0.29 0.01", "O -0.34 2.19 -0.36 0.01", "O 0.81 -0.12 0.80 0.50", "O 2.37 2.61 -1.28 0.00", "O 0.53 0.38 -1.82 0.01", "O 2.05 2.41 1.26 0.00", "O 2.89 0.04 -1.00 0.00", "O -0.32 -3.21 -0.41 0.00", "O -2.37 0.12 -1.16 0.00", "O -0.68 -2.19 2.39 0.00", "O -2.75 0.15 1.63 0.00", "O -2.71 -2.60 -1.36 0.00", "O -3.14 -2.66 1.42 0.00", "O 2.68 -0.16 1.81 0.47"]}, "spin_on_all_atoms_by_element": {"HSE06": {"Al": 0.0, "La": 0.01, "O": 1.02, "Zr": -0.03}, "DD-PBE0": {"Al": 0.0, "La": 0.01, "O": 1.02, "Zr": -0.03}, "r²SCAN": {"Al": 0.0, "La": 0.01, "O": 1.01, "Zr": -0.03}, "PBEsol": {"Al": 0.0, "La": 0.02, "O": 1.0, "Zr": -0.01}}, "isotopes": {"¹³⁹La": {"I": "7/2", "γ/2π_MHz/T": 6.061, "Q_barn": 0.2, "natural_abundance_percent": 99.91, "tests_on_radicals": {"with pure d spin": "none", "with s-like spin": {"all_electron_a_in_HSE06_MHz": 2920, "VASP's_error_percent": {"HSE06": -8, "r²SCAN": -11, "PBEsol": -17}}, "VASP's_error_in_b_in_HSE06_percent": -2}}, "²⁷Al": {"I": "5/2", "γ/2π_MHz/T": 11.103, "Q_barn": 0.1466, "natural_abundance_percent": 100.0, "tests_on_radicals": {"with s-like spin": {"all_electron_a_in_HSE06_MHz": 640, "VASP's_error_percent": {"HSE06": -1, "r²SCAN": -5, "PBEsol": 0}}, "with pure p spin": {"all_electron_a_in_HSE06_MHz": -118, "VASP's_error_percent": {"HSE06": 4, "r²SCAN": 11, "PBEsol": -4}}, "VASP's_error_in_b_in_HSE06_percent": 0}}, "¹⁷O": {"I": "5/2", "γ/2π_MHz/T": -5.774, "Q_barn": -0.0256, "natural_abundance_percent": 0.038, "tests_on_radicals": {"with s-like spin": {"all_electron_a_in_HSE06_MHz": -275, "VASP's_error_percent": {"HSE06": 3, "r²SCAN": 15, "PBEsol": 6}}, "with pure p spin": {"all_electron_a_in_HSE06_MHz": -58.8, "VASP's_error_percent": {"HSE06": 5, "r²SCAN": 69, "PBEsol": 19}}, "VASP's_error_in_b_in_HSE06_percent": 2}}, "⁹¹Zr": {"I": "5/2", "γ/2π_MHz/T": -3.975, "Q_barn": -0.176, "natural_abundance_percent": 11.22, "tests_on_radicals": {"with pure d spin": {"all_electron_a_in_HSE06_MHz": 241, "VASP's_error_percent": {"HSE06": 16, "r²SCAN": 58}}, "with s-like spin": {"all_electron_a_in_HSE06_MHz": -255, "VASP's_error_percent": {"HSE06": -12, "r²SCAN": -9, "PBEsol": -10}}, "VASP's_error_in_b_in_HSE06_percent": 0}}}, "about_the_shells": "No symmetry was imposed on the runs. The approximate point group has those of the crystal's operations that keep the nearby atoms within 0.07 Å (0.2 Å in a flexible network, if its bonds match), and the main spins and their couplings within 15%, in HSE06 or on a mesh if one was run. Spins and tensors are averaged over it, since the supercell and its k-point often have less symmetry than the defect. Where they split like nuclei by more than that, the group found is too low. A shell is the nuclei of one element that lie about as far from the defect's middle and whose principal values match within about 5% of the largest, by symmetry or by chance. Its values are their mean, and its place, neighbours and axis are those of one of them. Only the defect's own atoms, those with the most spin and the most strongly coupled are given, and none that lies nearly as close to the defect's image in the next cell. The values are for one frozen structure, whose spin can be gathered on fewer atoms than ESR finds. A real centre that hops or tunnels between like distortions shows their average, and one on another of the host's sites may differ.", "approximate_point_group": "C1", "shells": [{"nucleus": "¹³⁹La", "count": 1, "role": "the defect's own", "place_Å": "-1.31 -1.33 0.29", "from_the_nearest_atom_with_the_most_spin_Å": 2.5, "neighbours": "7 O at 2.24 to 2.52 Å", "spin_on_each_atom": {"HSE06": 0.013, "DD-PBE0": 0.013, "r²SCAN": 0.014, "PBEsol": 0.016}, "spin_in_its_sphere_in_HSE06": {"s": 0.002, "p": 0.007, "d": 0.002, "f": 0.002}, "isotropic_a_MHz": {"HSE06": 78.2, "DD-PBE0": 78.4, "r²SCAN": 90.5, "PBEsol": 74.9}, "axial_b_MHz": {"HSE06": 19.4, "DD-PBE0": 19.6, "r²SCAN": 20.7, "PBEsol": 21.9}, "principal_values_in_HSE06_MHz": [117, 59.1, 58.6], "axis_of_b_in_HSE06": "0.77 0.60 0.22"}, {"nucleus": "²⁷Al", "count": 1, "role": "the defect's own", "place_Å": "1.31 1.33 -0.29", "from_the_nearest_atom_with_the_most_spin_Å": 1.88, "neighbours": "6 O at 1.86 to 2.16 Å", "spin_on_each_atom": {"HSE06": -0.004, "DD-PBE0": -0.004, "r²SCAN": -0.004, "PBEsol": -0.003}, "spin_in_its_sphere_in_HSE06": {"s": -0.001, "p": -0.002, "d": -0.001}, "isotropic_a_MHz": {"HSE06": -12.5, "DD-PBE0": -12.0, "r²SCAN": -12.6, "PBEsol": -11.1}, "axial_b_MHz": {"HSE06": 0.83, "DD-PBE0": 0.85, "r²SCAN": 0.77, "PBEsol": 0.82}, "principal_values_in_HSE06_MHz": [-13.7, -13.1, -10.9], "axis_of_b_in_HSE06": "0.02 0.76 -0.65", "quadrupole_coupling_eQVzz/h_MHz": {"HSE06": -3.85, "DD-PBE0": -3.85, "r²SCAN": -3.8, "PBEsol": -3.89}, "η_in_HSE06": 0.35}, {"nucleus": "¹⁷O", "count": 1, "role": "the one with the most spin in HSE06", "place_Å": "0.81 -0.12 0.80", "neighbours": "1 Al at 1.88 Å, 1 O at 2.12 Å, 1 Zr at 2.15 Å and 1 La at 2.50 Å", "spin_on_each_atom": {"HSE06": 0.501, "DD-PBE0": 0.495, "r²SCAN": 0.482, "PBEsol": 0.45}, "spin_in_its_sphere_in_HSE06": {"s": 0.012, "p": 0.427}, "isotropic_a_MHz": {"HSE06": -68.2, "DD-PBE0": -63.3, "r²SCAN": -89.5, "PBEsol": -45.8}, "core's_part_of_a_in_HSE06_MHz": 69.3, "axial_b_MHz": {"HSE06": -80.6, "DD-PBE0": -79.5, "r²SCAN": -77.7, "PBEsol": -69.9}, "principal_values_in_HSE06_MHz": [-229, 12.9, 12.0], "axis_of_b_in_HSE06": "0.92 -0.01 0.39", "quadrupole_coupling_eQVzz/h_MHz": {"HSE06": -7.82, "DD-PBE0": -7.66, "r²SCAN": -7.25, "PBEsol": -6.47}, "η_in_HSE06": 0.7}, {"nucleus": "¹⁷O", "count": 1, "place_Å": "2.68 -0.16 1.81", "from_the_nearest_atom_with_the_most_spin_Å": 2.12, "neighbours": "1 O at 2.12 Å and 3 Zr at 2.13 to 2.17 Å", "spin_on_each_atom": {"HSE06": 0.468, "DD-PBE0": 0.465, "r²SCAN": 0.456, "PBEsol": 0.433}, "spin_in_its_sphere_in_HSE06": {"s": 0.012, "p": 0.404}, "isotropic_a_MHz": {"HSE06": -74.0, "DD-PBE0": -69.0, "r²SCAN": -93.7, "PBEsol": -50.9}, "core's_part_of_a_in_HSE06_MHz": 66.2, "axial_b_MHz": {"HSE06": -77.0, "DD-PBE0": -76.3, "r²SCAN": -74.7, "PBEsol": -68.6}, "principal_values_in_HSE06_MHz": [-228, 3.2, 2.87], "axis_of_b_in_HSE06": "0.79 -0.20 0.57", "quadrupole_coupling_eQVzz/h_MHz": {"HSE06": -6.47, "DD-PBE0": -6.4, "r²SCAN": -6.12, "PBEsol": -5.6}, "η_in_HSE06": 0.21}, {"nucleus": "⁹¹Zr", "count": 1, "place_Å": "0.99 -1.08 2.72", "from_the_nearest_atom_with_the_most_spin_Å": 2.15, "neighbours": "7 O at 2.03 to 2.36 Å", "spin_on_each_atom": {"HSE06": -0.019, "DD-PBE0": -0.018, "r²SCAN": -0.017, "PBEsol": -0.013}, "spin_in_its_sphere_in_HSE06": {"s": -0.003, "p": -0.001, "d": -0.015}, "isotropic_a_MHz": {"HSE06": 14.1, "DD-PBE0": 13.5, "r²SCAN": 12.2, "PBEsol": 10.1}, "axial_b_MHz": {"HSE06": -0.65, "DD-PBE0": -0.61, "r²SCAN": -0.58, "PBEsol": -0.51}, "principal_values_in_HSE06_MHz": [15.2, 14.2, 12.8], "axis_of_b_in_HSE06": "0.04 0.54 0.84", "quadrupole_coupling_eQVzz/h_MHz": {"HSE06": -39.4, "DD-PBE0": -39.4, "r²SCAN": -38.9, "PBEsol": -39.2}, "η_in_HSE06": 0.53}, {"nucleus": "¹⁷O", "count": 1, "place_Å": "4.87 0.40 3.30", "from_the_nearest_atom_with_the_most_spin_Å": 4.8, "neighbours": "3 Zr at 2.05 to 2.14 Å", "spin_on_each_atom": {"HSE06": 0.016, "DD-PBE0": 0.017, "r²SCAN": 0.021, "PBEsol": 0.026}, "spin_in_its_sphere_in_HSE06": {"s": 0.001, "p": 0.014}, "isotropic_a_MHz": {"HSE06": -4.26, "DD-PBE0": -4.15, "r²SCAN": -5.49, "PBEsol": -3.53}, "core's_part_of_a_in_HSE06_MHz": 2.29, "axial_b_MHz": {"HSE06": -2.94, "DD-PBE0": -3.07, "r²SCAN": -3.63, "PBEsol": -4.16}, "principal_values_in_HSE06_MHz": [-10.2, -1.38, -1.26], "axis_of_b_in_HSE06": "0.76 0.45 0.47", "quadrupole_coupling_eQVzz/h_MHz": {"HSE06": -0.57, "DD-PBE0": -0.53, "r²SCAN": -0.4, "PBEsol": -0.33}, "η_in_HSE06": 0.47}, {"nucleus": "⁹¹Zr", "count": 1, "place_Å": "3.55 -1.51 0.34", "from_the_nearest_atom_with_the_most_spin_Å": 3.1, "neighbours": "7 O at 2.08 to 2.22 Å", "spin_on_each_atom": {"HSE06": -0.006, "DD-PBE0": -0.005, "r²SCAN": -0.005, "PBEsol": -0.004}, "spin_in_its_sphere_in_HSE06": {"s": -0.001, "d": -0.004}, "isotropic_a_MHz": {"HSE06": 5.66, "DD-PBE0": 5.52, "r²SCAN": 5.57, "PBEsol": 5.22}, "axial_b_MHz": {"HSE06": 0.27, "DD-PBE0": 0.25, "r²SCAN": 0.29, "PBEsol": 0.23}, "principal_values_in_HSE06_MHz": [6.2, 5.53, 5.26], "axis_of_b_in_HSE06": "-0.26 0.81 0.52", "quadrupole_coupling_eQVzz/h_MHz": {"HSE06": -21.9, "DD-PBE0": -21.9, "r²SCAN": -22.0, "PBEsol": -21.7}, "η_in_HSE06": 0.74}, {"nucleus": "⁹¹Zr", "count": 1, "place_Å": "3.17 1.55 2.99", "from_the_nearest_atom_with_the_most_spin_Å": 3.62, "neighbours": "7 O at 2.02 to 2.34 Å", "spin_on_each_atom": {"HSE06": -0.002, "DD-PBE0": -0.001, "r²SCAN": -0.002, "PBEsol": 0.001}, "spin_in_its_sphere_in_HSE06": {"s": -0.001, "d": -0.002}, "isotropic_a_MHz": {"HSE06": 3.65, "DD-PBE0": 3.53, "r²SCAN": 4.39, "PBEsol": 4.15}, "axial_b_MHz": {"HSE06": -0.95, "DD-PBE0": -0.96, "r²SCAN": -0.94, "PBEsol": -0.94}, "principal_values_in_HSE06_MHz": [4.82, 4.39, 1.75], "axis_of_b_in_HSE06": "-0.16 0.88 0.44", "quadrupole_coupling_eQVzz/h_MHz": {"HSE06": -28.7, "DD-PBE0": -28.7, "r²SCAN": -28.4, "PBEsol": -28.4}, "η_in_HSE06": 0.08}], "agreement_between_methods": {"about": "Each is against HSE06. The overlap is 1 − Σ|s − s′|/Σ(|s| + |s′|) over all atoms, and is 1 where their spins are the same. The counts and the mean are over the shells above that have a principal value of 5 MHz or more in HSE06, and the mean is of the changes' sizes, in the principal value whose axis lies nearest to that of HSE06's largest. DD-PBE0 has nearly HSE06's share of exact exchange in this host, so their agreement is little test.", "DD-PBE0": {"overlap_of_the_atoms'_spins": 0.99, "shells_with_the_same_sign_of_a": "7 of 7", "same_strongest_shell": true, "mean_change_in_the_largest_principal_value_percent": 3}, "r²SCAN": {"overlap_of_the_atoms'_spins": 0.97, "shells_with_the_same_sign_of_a": "7 of 7", "same_strongest_shell": true, "mean_change_in_the_largest_principal_value_percent": 9}, "PBEsol": {"overlap_of_the_atoms'_spins": 0.92, "shells_with_the_same_sign_of_a": "7 of 7", "same_strongest_shell": false, "mean_change_in_the_largest_principal_value_percent": 15}}, "host_crystal": {"space_group": "P2_1/c", "primitive_cell_Å": ["5.1534 0.0000 -0.0098", "0.0000 5.2249 0.0000", "-0.8617 0.0000 5.2606"], "supercell_matrix": [[-1, -2, -1], [1, -2, 1], [-2, 1, 1]], "nearest_image_Å": 12.5}, "run_times": ["a rough start in PBEsol or PBEsol+U, an HSE06 relaxation, and the couplings in HSE06 and then in the three other methods, in VASP (144 atoms): 14,926 s on 16 vCPUs (Intel Xeon)."]}